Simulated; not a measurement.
{"reaction": "[WO₄]²⁻ + C₂H₆O₂ ⇌ [WO₃(C₂H₄O₂)(H₂O)]²⁻", "what": "Exchange of hydroxide, oxide or water for C₂H₆O₂, to give W(VI) with 1 × ethylene glycol, at a net charge of −2", "ligand": {"name": "ethylene glycol", "as_a_neutral_molecule": "C₂H₆O₂", "SMILES_without_its_movable_protons,_and_with_its_donors_numbered": "[O-:1]CC[O-:2]"}, "about": "An equilibrium in water at 25 °C and infinite dilution, of the sort that decides what wet etches, cleans and polishes dissolve and keep in solution. A complex here has one central atom, and is given in its lowest form found, with whatever number of bound waters that has. Ions and ligands are crossed to fill series, so many of these species would really precipitate, polymerise or react further, or form too slowly to be seen, and none of that is considered.", "series": ["Exchange of hydroxide, oxide or water for C₂H₆O₂, to give M(VI) with 1 × ethylene glycol, at a net charge of −2", "Exchange of hydroxide, oxide or water for L, with a charge of 0, to give W(VI) with 1 × L, at a net charge of −2", "Exchange of hydroxide, oxide or water for C₂H₆O₂, to give W(VI) with n × ethylene glycol, at a net charge of −2", "Exchange of hydroxide, oxide or water for C₂H₆O₂, to give W(VI) with 1 × ethylene glycol, at a net charge of q"], "method": {"solvent": "There are two models of the water, both inside a continuum. The fuller one gives each solute 12 explicit outer waters, beyond any that are bound to its centre. The other has no outer waters. The continuum has no hydrogen bonds, and hydrates small or highly charged ions too weakly, so without outer waters a reaction that neutralises charge is often too favourable by many powers of ten.", "structures": "The learned potential OrbMol-v2, with a cheap continuum and corrections from DFT, searched the number of bound waters, the donors, the protons' places, the shape and the conformation. The lowest forms were then relaxed in B3LYP-D4 by PySCF, in C-PCM water with SMD's radii, with def2-SVP on H to F, def2-TZVP on heavier atoms (less the main groups' f functions), and diffuse functions on N, chalcogens and halogens. They were ranked by their free energy in ωB97M-V, the main method, less 8 kJ/mol for each bound water, which is our estimate of its gain from outer waters. The lowest was given outer waters, as were any close second and any likely form with one or two more bound waters, which may last only among outer ones. The lowest of those was then taken, by that method and the potential's vibrations, or by DFT's own where those were in doubt. It's used in every method. The model with no outer waters uses the form from which that cluster was begun, which needn't be its own lowest. Except under its clusters, a species is described below as it is with no outer waters.", "outer_waters": "The learned potential searched about 250 arrangements of the outer waters on that form, and B3LYP-D4 relaxed the whole of the likeliest cluster in which the solute keeps its protons and ligands. Its vibrations are from one-sided differences of DFT's forces, less the potential's estimate of their anharmonic error. A solute X has the chemical potential of X(H₂O)₁₂, less that of (H₂O)₁₂ at a twelfth of the liquid's concentration. One minimum so stands for the liquid's many arrangements. Bound waters may come off as it relaxes, which leaves more than 12 outer ones, and those further ones are subtracted at water's own chemical potential. The solute's conformation isn't searched again among the waters, so it may keep an inner hydrogen bond that they would really open. A free ligand, or an ion with only water's ligands, usually has the mean of two or three independent searches. Any CCSD(T) value with outer waters is ωB97M-V's, plus what CCSD(T) changes in the reaction without them, in which each proton is for this counted as H₃O⁺ less H₂O. There is none if a species has another form among the waters.", "free_energies": "All methods share the terms for nuclear motion: a rigid rotor with B3LYP-D4's unscaled harmonic vibrations, from differences of its forces, with Grimme's free-rotor entropy for modes under about 100 cm⁻¹. Small imaginary wavenumbers, which waters' nearly free turns often give, count as real. The terms include the spin's multiplicity and the symmetry number, which for a complex and its clusters is that of its donors on the nearest ideal polyhedron, halved if it's chiral and its ligand isn't. A linear complex has the whole molecule's, if that is larger. Other forms, conformers and orbital degeneracy aren't counted. Solutes are at 1 mol/L, and water is the pure liquid.", "stand_ins": "So it searched again, with a closed-shell element standing in for the centre, for the forms and outer waters of [WO₄]²⁻, and for the forms and outer waters of [WO₃(C₂H₄O₂)(H₂O)]²⁻. DFT relaxed both results with the real element, and the second was taken if it was clearly lower or a new form.", "energies": "Final energies are single points by PySCF, in the def2-TZVPD basis with density fitting, in SMD's continuum of water at 25 °C, with SMD18's radii for Br and I and at least 2 Å for each metal. Elements past Kr have def2's scalar-relativistic core potentials, and there is no other relativity, no spin–orbit coupling and no counterpoise correction. The second continuum is C-PCM, with 1.2 times the van der Waals radii (1.32 Å for H, and at least 2.4 Å for metals) and no surface tensions. The values in a vacuum are on the same structures. There most ions with two or more negative charges don't bind their last electrons, which only the basis holds in. CCSD(T) is a composite estimate of its basis limit in a vacuum, with ωB97M-V's solvation energy added: Hartree–Fock in quadruple zeta, MP2's correlation extrapolated from triple and quadruple zeta (both by PySCF), and Psi4's DLPNO-CCSD(T) less its local MP2 in triple zeta, with its normal cut-offs, but for a tight one on pairs and looser ones on triples. The bases are jun-cc-pV(n+d)Z for H, B to F and Al to Cl, cc-pwCVnZ for the d block, and aug-cc-pwCVnZ less its highest diffuse shell for the heavier p block, with core potentials from Cu on. The d block's outer cores and the heavier p block's d shells are correlated, and other cores are frozen. On 14 small reactions of ours, the local approximation was 0.014 eV (0.6% of their mean size) from canonical CCSD(T) on average, and at most 0.04 eV (3%), and bound every complex a little too weakly. The local approximation can err more for a metal's oxo ions than for other species. On seven such reactions it was within 0.04 eV of canonical CCSD(T) for four, and off by 1.0, 2.2 and 2.3 powers of ten for the rest, the last being for HMnO₄'s pKa with no outer waters, which it puts at −2.0 against the canonical −4.3 (about 50% off).", "water": "With outer waters, a water molecule's chemical potential is the step from (H₂O)₁₂ to (H₂O)₁₃, by the means of about 16 searches of each. Without them, it's that of one molecule in the continuum, at 55.34 mol/L.", "properties": "Charges, spins and Wiberg's bond orders are of ωB97M-V's orbitals in SMD, in intrinsic atomic orbitals that are built on the free atoms' Hartree–Fock orbitals. The frontier levels are that calculation's too, where the lowest empty one is often a diffuse state, and the dipole is about the centre of mass.", "tests": "Of 464 species that were searched again with twice the starts, 13 came out over 14 kJ/mol lower with outer waters, which is 2.5 powers of ten in a constant, and 13 as much higher. The largest fall was 25 kJ/mol. Of 925 searches of outer waters on ions that had several, 1 ended over 25 kJ/mol above their middle one, or the lower of two. Such a stray is left out, but wouldn't be noticed in a complex with a ligand, which nearly always has only one. In 189 reactions with no outer waters, ωB97M-V/def2-QZVPPD was 2.9 kJ/mol from the main method on average (4.2% of their free energies' mean size). In 189 reactions with no outer waters, ωB97M-V by Psi4 was 0.9 kJ/mol from the main method on average (1.3% of their free energies' mean size).", "runs": "The runs below include those on rival forms, whose warnings needn't apply to the forms that are used."}, "results": [{"model": "with 12 outer waters", "equation": "[WO₄]²⁻ + C₂H₆O₂ ⇌ [WO₃(C₂H₄O₂)(H₂O)]²⁻", "known_error": "We found too few measured constants of this sort to check it. As a rough guide, this is the check of our binding constants. Against 553 binding constants that were measured, or follow from measured constants, ωB97M-V's values with 12 outer waters were 2.5 powers of ten off on average (50% of their mean size), with a mean error of +1.8.", "scatter": "Independent searches of one solute's outer waters scatter by about 6 kJ/mol, which here is a standard deviation of about 1.3 in the value.", "log₁₀ K of exchange": {"ωB97M-V": -1.2, "PBE0-D3(BJ)": -3.9, "r²SCAN-D4": -0.6, "CCSD(T)": -1.7}, "agreement": "The 4 methods agree in sign, and span 3.3, or 275% of ωB97M-V's value. They share the structures and the model of the water, whose errors aren't in that spread."}, {"model": "with no outer waters", "equation": "[WO₄]²⁻ + C₂H₆O₂ ⇌ [WO₃(C₂H₄O₂)(H₂O)]²⁻", "known_error": "We found too few measured constants of this sort to check it. As a rough guide, this is the check of our binding constants. Against 553 binding constants that were measured, or follow from measured constants, ωB97M-V's values with no outer waters were 9.3 powers of ten off on average (185% of their mean size), with a mean error of +9.3.", "log₁₀ K of exchange": {"ωB97M-V": -6.4, "PBE0-D3(BJ)": -7.5, "r²SCAN-D4": -5.1, "LC-ωPBE-D3(BJ)": -6.8, "CCSD(T)": -6.9}, "agreement": "The 5 methods agree in sign, and span 2.4, or 38% of ωB97M-V's value. They share the structures and the model of the water, whose errors aren't in that spread.", "in_another_continuum": {"ωB97M-V in C-PCM": -6.6}}], "free_energy's_parts_kJ_per_mol": {"ωB97M-V energy in a vacuum": -14.9, "ωB97M-V SMD solvation": 13.8, "B3LYP-D4 nuclear motion, with spin and symmetry": 37.4, "total with no outer waters": 36.3, "ωB97M-V change to the model with outer waters": -29.7, "total with 12 outer waters": 6.6}, "species": [{"species": "[WO₄]²⁻", "spin": "singlet", "coordination_number": 4, "shape": "tetrahedral", "bonds_to_the_centre": [{"donor": "O", "B3LYP-D4_lengths_Å": [1.795, 1.795, 1.795, 1.795], "ωB97M-V_bond_orders": [1.31, 1.31, 1.31, 1.31]}], "ωB97M-V_charges_e": {"W": 1.99, "O, on average": -1.0}, "ωB97M-V_levels_eV": {"highest filled": -9.658, "lowest empty": 1.085}, "ωB97M-V_dipole_D": 0.0, "ωB97M-V_SMD_solvation_energy_kJ_per_mol": -933.3, "CCSD_T1_diagnostic": 0.0237, "B3LYP-D4_zero_point_energy_kJ_per_mol": 28.0, "B3LYP-D4_symmetric_stretch_of_the_bonds_to_the_centre_cm⁻¹": 911, "symmetry_number": 12, "searched": {"relaxations by the learned potential": 528, "constitutions ranked by DFT": 23, "forms that DFT began to relax": 11}, "its_clusters_with_outer_waters": [{"hydrogen_bonds_given_to_the_outer_waters": 0, "hydrogen_bonds_taken_from_them": 8, "ωB97M-V_charge_on_them_e": -0.57, "B3LYP-D4_bonds_to_the_centre_Å": {"O": [1.791, 1.792, 1.795, 1.796]}, "ωB97M-V_chemical_potential_less_that_with_no_outer_waters_kJ_per_mol": -34.4}, {"hydrogen_bonds_given_to_the_outer_waters": 0, "hydrogen_bonds_taken_from_them": 8, "ωB97M-V_charge_on_them_e": -0.56, "B3LYP-D4_bonds_to_the_centre_Å": {"O": [1.782, 1.79, 1.794, 1.812]}, "ωB97M-V_chemical_potential_less_that_with_no_outer_waters_kJ_per_mol": -26.1}, {"hydrogen_bonds_given_to_the_outer_waters": 0, "hydrogen_bonds_taken_from_them": 9, "ωB97M-V_charge_on_them_e": -0.61, "B3LYP-D4_bonds_to_the_centre_Å": {"O": [1.78, 1.789, 1.802, 1.805]}, "ωB97M-V_chemical_potential_less_that_with_no_outer_waters_kJ_per_mol": -30.8}]}, {"species": "C₂H₆O₂", "spin": "singlet", "the_ligands'_movable_protons_are_on": {"alcohol O": 2}, "most_positive_proton": {"on": "O", "ωB97M-V_charge_e": 0.4, "B3LYP-D4_bond_length_Å": 0.97}, "ωB97M-V_most_negative_donor's_charge_e": -0.66, "ωB97M-V_levels_eV": {"highest filled": -10.149, "lowest empty": 1.141}, "ωB97M-V_dipole_D": 3.26, "ωB97M-V_SMD_solvation_energy_kJ_per_mol": -40.4, "CCSD_T1_diagnostic": 0.0103, "B3LYP-D4_zero_point_energy_kJ_per_mol": 222.2, "symmetry_number": 1, "searched": {"relaxations by the learned potential": 132, "constitutions ranked by DFT": 1, "forms that DFT began to relax": 4}, "its_clusters_with_outer_waters": [{"hydrogen_bonds_given_to_the_outer_waters": 2, "hydrogen_bonds_taken_from_them": 3, "ωB97M-V_charge_on_them_e": -0.06, "ωB97M-V_chemical_potential_less_that_with_no_outer_waters_kJ_per_mol": 10.6}, {"hydrogen_bonds_given_to_the_outer_waters": 2, "hydrogen_bonds_taken_from_them": 3, "ωB97M-V_charge_on_them_e": -0.03, "ωB97M-V_chemical_potential_less_that_with_no_outer_waters_kJ_per_mol": 19.2}, {"hydrogen_bonds_given_to_the_outer_waters": 2, "hydrogen_bonds_taken_from_them": 3, "ωB97M-V_charge_on_them_e": -0.04, "ωB97M-V_chemical_potential_less_that_with_no_outer_waters_kJ_per_mol": 11.1}]}, {"species": "[WO₃(C₂H₄O₂)(H₂O)]²⁻", "spin": "singlet", "coordination_number": 6, "shape": "distorted octahedral", "opposite_each_other": ["H₂O and O", "O and alcohol O of C₂H₄O₂"], "bonds_to_the_centre": [{"donor": "alcohol O of C₂H₄O₂", "B3LYP-D4_lengths_Å": [2.066, 2.081], "ωB97M-V_bond_orders": [0.53, 0.51]}, {"donor": "O", "B3LYP-D4_lengths_Å": [1.775, 1.795, 1.8], "ωB97M-V_bond_orders": [1.44, 1.34, 1.33]}, {"donor": "H₂O", "B3LYP-D4_lengths_Å": [2.715], "ωB97M-V_bond_orders": [0.09]}], "ωB97M-V_charges_e": {"W": 1.97, "C₂H₄O₂": -1.2, "O, on average": -0.94, "H₂O": 0.05}, "most_positive_proton": {"on": "O", "ωB97M-V_charge_e": 0.413, "B3LYP-D4_bond_length_Å": 0.97}, "ωB97M-V_levels_eV": {"highest filled": -8.998, "lowest empty": 1.1}, "ωB97M-V_dipole_D": 11.04, "ωB97M-V_SMD_solvation_energy_kJ_per_mol": -959.9, "CCSD_T1_diagnostic": 0.021, "B3LYP-D4_zero_point_energy_kJ_per_mol": 249.6, "symmetry_number": 1, "searched": {"relaxations by the learned potential": 352, "constitutions ranked by DFT": 49, "forms that DFT began to relax": 18}, "other_forms": [{"form": "[WO₃(C₂H₄O₂)]²⁻", "spin": "singlet", "shape": "trigonal bipyramidal", "donors": {"alcohol O of C₂H₄O₂": 2, "O": 3}, "free_energy_above_it_with_no_outer_waters_kJ_per_mol": {"ωB97M-V": -13.0, "PBE0-D3(BJ)": -17.8, "r²SCAN-D4": -11.8, "LC-ωPBE-D3(BJ)": -16.5}}], "B3LYP-D4_harmonic_wavenumbers_cm⁻¹": "62 73 93 116 128 153 201 260 264 308 315 331 340 365 370 377 514 611 753 780 882 895 930 1085 1097 1135 1242 1249 1355 1383 1464 1468 1589 2945 2956 3017 3023 3763 3840", "B3LYP-D4_atoms_Å": "W 0.000 0.000 0.000; O -1.861 -0.599 -0.712; C -2.627 0.366 -1.392; C -1.657 1.191 -2.232; O -0.496 1.376 -1.459; H -3.147 1.028 -0.666; H -3.402 -0.111 -2.022; H -2.100 2.164 -2.518; H -1.412 0.650 -3.170; O 0.204 -1.706 0.521; O 1.705 0.539 -0.213; O 0.618 -1.231 -2.340; O -0.531 0.855 1.462; H -0.206 -1.670 -2.601; H 0.738 -0.539 -3.009", "forms_compared_with_outer_waters": {"about": "Each is from its own search, and as DFT left it. Their free energies are by ωB97M-V and B3LYP-D4's vibrations, since the learned potential's were in doubt here.", "forms": [{"form": "[WO₃(C₂H₄O₂)(H₂O)]²⁻", "spin": "singlet", "shape": "octahedral", "donors": {"alcohol O of C₂H₄O₂": 2, "O": 3, "H₂O": 1}, "free_energy_kJ_per_mol": 0}, {"form": "[WO₃(C₂H₄O₂)]²⁻", "spin": "singlet", "shape": "trigonal bipyramidal", "donors": {"alcohol O of C₂H₄O₂": 2, "O": 3}, "free_energy_kJ_per_mol": 14}]}, "its_clusters_with_outer_waters": [{"hydrogen_bonds_given_to_the_outer_waters": 2, "hydrogen_bonds_taken_from_them": 8, "ωB97M-V_charge_on_them_e": -0.53, "B3LYP-D4_bonds_to_the_centre_Å": {"alcohol O of C₂H₄O₂": [2.059, 2.071], "O": [1.786, 1.802, 1.807], "H₂O": [2.396]}, "ωB97M-V_chemical_potential_less_that_with_no_outer_waters_kJ_per_mol": -46.5}], "the_first_cluster's_B3LYP-D4_atoms_Å": "W 0.000 0.000 0.000; O -1.841 -0.945 0.080; C -2.934 -0.327 -0.562; C -2.384 0.343 -1.816; O -1.130 0.894 -1.471; H -3.387 0.432 0.107; H -3.713 -1.069 -0.811; H -3.064 1.132 -2.184; H -2.258 -0.402 -2.625; O 0.662 -1.409 0.908; O 1.474 0.727 -0.750; O 0.232 -1.572 -1.794; O -0.351 1.164 1.309; H -0.456 -2.274 -1.854; H 0.425 -1.250 -2.705; O -2.211 3.088 0.976; H -3.034 2.606 0.803; H -1.532 2.376 1.109; O 3.026 -2.401 -0.101; H 3.159 -1.889 -0.929; H 2.195 -2.024 0.282; O -1.552 -3.669 -1.595; H -1.321 -4.425 -2.156; H -1.124 -3.861 -0.719; O -0.205 -3.967 0.763; H 0.593 -4.440 0.437; H 0.099 -3.024 0.843; O 0.060 1.875 -3.644; H -0.413 1.541 -2.830; H 0.823 2.364 -3.268; O -1.448 -0.083 3.565; H -1.766 -0.931 3.187; H -1.055 0.383 2.793; O -2.416 -2.393 2.205; H -1.806 -3.146 2.149; H -2.222 -1.870 1.372; O -1.460 4.319 -1.391; H -1.672 5.256 -1.271; H -1.736 3.892 -0.544; O 3.253 -0.588 -2.282; H 2.711 -0.761 -3.074; H 2.634 -0.058 -1.714; O 2.144 2.944 -2.087; H 3.033 2.780 -2.433; H 1.932 2.137 -1.541; O 1.072 -0.558 -4.198; H 0.723 -0.900 -5.034; H 0.709 0.367 -4.104; O 2.187 -4.978 -0.315; H 2.554 -4.055 -0.328; H 2.037 -5.201 -1.246"}], "run_times": ["a search by a learned potential (OrbMol-v2, with a cheap continuum), with single points by B3LYP-D4 in C-PCM water in PySCF, 3 runs (3 to 14 atoms): 18 to 66 s each on 8 vCPUs (AMD EPYC).", "relaxation of the likeliest forms by B3LYP-D4 in C-PCM water, in PySCF, 6 runs (3 to 10 atoms): 17 to 74 s each on 4 vCPUs (AMD EPYC).", "a search by a learned potential (OrbMol-v2, with a cheap continuum), with single points and forces by B3LYP-D4 in C-PCM water in PySCF, 2 runs (14 to 21 atoms): 142 to 958 s each on 8 vCPUs (AMD EPYC).", "a search by a learned potential (OrbMol-v2, with a cheap continuum and a closed-shell stand-in for the centre), with single points by B3LYP-D4 in C-PCM water in PySCF (14 atoms): 41 s on 8 vCPUs (AMD EPYC).", "a search by a learned potential (OrbMol-v2, with a cheap continuum and a closed-shell stand-in for the centre), with single points and forces by B3LYP-D4 in C-PCM water in PySCF, 2 runs (14 to 21 atoms): 165 to 654 s each on 8 vCPUs (AMD EPYC).", "vibrations by B3LYP-D4 in C-PCM water, in PySCF, 4 runs (3 to 12 atoms): 5 to 374 s each on 4 vCPUs (AMD EPYC).", "def2-TZVPD single points in PySCF, in four functionals in SMD water, and in ωB97M-V also in C-PCM and a vacuum, 8 runs (3 to 15 atoms): 11 to 469 s each on 4 vCPUs (AMD EPYC, Intel Xeon).", "a search for forms with more bound waters by a learned potential (OrbMol-v2, with a cheap continuum), with single points by B3LYP-D4 in C-PCM water in PySCF, 2 runs (11 to 18 atoms): 37 to 86 s each on 8 vCPUs (AMD EPYC).", "a search of outer waters by a learned potential (OrbMol-v2, with a cheap continuum), 8 runs (41 to 51 atoms): 451 to 728 s each on 32 vCPUs (AMD EPYC, Intel Xeon).", "relaxation with outer waters by B3LYP-D4 in C-PCM water, in PySCF, 13 runs (41 to 51 atoms): 384 to 2,115 s each on 16 vCPUs (AMD EPYC, Intel Xeon).", "a search of outer waters by a learned potential (OrbMol-v2, with a cheap continuum), with a closed-shell stand-in for the centre, 5 runs (41 to 51 atoms): 392 to 1,624 s each on 32 vCPUs (AMD EPYC, Intel Xeon).", "vibrations with outer waters by B3LYP-D4 in C-PCM water, in PySCF, 10 runs (41 to 51 atoms): 1,143 to 1,969 s each on 32 vCPUs (AMD EPYC, Intel Xeon).", "def2-TZVPD single points in PySCF, in three functionals in SMD water, 8 runs (41 to 51 atoms): 429 to 1,279 s each on 16 vCPUs (AMD EPYC, Intel Xeon).", "relaxation of the likeliest forms by B3LYP-D4 in C-PCM water, in PySCF, 2 runs (18 to 21 atoms): 391 to 434 s each on 8 vCPUs (AMD EPYC).", "vibrations by B3LYP-D4 in C-PCM water, in PySCF (15 atoms): 204 s on 16 vCPUs (AMD EPYC)."]}